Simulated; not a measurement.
{"formula": "BaAl4O7", "space_group": "Pnma", "property": "lattice thermal conductivity", "of": {"temperature_K": 600}, "method": {"name": "the phonons' Boltzmann equation with three-phonon, four-phonon and isotope scattering, and wave-like tunnelling between branches, on forces from r²SCAN", "program": "The DFT code, phono3py 4.13 and FourPhonon 1.3, with our own scripts for the force constants", "known_error": "In our test of r²SCAN near 300 K on 7 crystals with such strongly damped phonons, it was typically a factor of 1.4 from the measured value, and mostly too low."}, "notes": ["The crystal is taken as perfectly ordered, and any mixing of its elements on one kind of site, as in a solid solution, would usually lower the conductivity, and greatly if their masses differ widely.", "The conductivity is a mean over directions, for the perfect lattice as it is at 0 K, whether or not that survives to this temperature.", "The force constants were fitted to the forces in 36 randomly displaced supercells, with Born charges found by perturbation theory with r²SCAN.", "The strongest bonds set the cubic forces' share, which says little of a loosely held atom.", "The carriers' medians are weighted by the heat that each mode carries, and that of the free path needn't be the product of the other two. These medians follow whichever modes still carry the heat, so more scattering can raise them.", "Branches are counted from the lowest at each wavevector.", "The phonons' mesh has 81 wavevectors, and a listed mode's share of the heat is that of all its equivalent wavevectors together. The modes nearest Γ also stand for the longer waves that the mesh misses, so their shares, and those of the lowest frequencies, depend on the mesh. The four-phonon rates are sampled at random, so the lifetime and share of a mode that is scattered mostly that way can be far off.", "Tunnelling between branches is in the conductivity, and is left out of the shares of the heat and of the medians.", "The grains' walls are taken to scatter every phonon. The values by axis within one grain have the bulk crystal's tunnelling.", "Wavevectors q are in the reciprocal axes of the conventional cell.", "The remaining notes are on the crystal's structure and ground state.", "The gap in r²SCAN is typically 20 to 30% too narrow, by our tests."], "caution": "Some of these results are doubtful; see the notes after them.", "values": {"conductivity_W_per_m_K": 1.7, "conductivity_by_axis_W_per_m_K": {"a": 1.7, "b": 1.4, "c": 2.0}, "isotopically_pure_conductivity_W_per_m_K": 1.7, "conductivity_in_100_nm_grains_W_per_m_K": 1.7, "conductivity_by_axis_within_one_100_nm_grain_W_per_m_K": {"a": 1.7, "b": 1.4, "c": 2.0}, "frequency_below_which_heat_is_carried_in_100_nm_grains_cm-1": {"50%": 293, "90%": 615}, "percent_of_heat_by_the_lowest_three_branches_in_100_nm_grains": 12, "lattice_thermal_diffusivity_mm2_per_s": 0.63, "isochoric_heat_capacity_MJ_per_m3_K": 2.71, "heat_carriers": {"median_free_path_nm": 0.99, "median_speed_km_per_s": 1.9, "median_lifetime_ps": 0.54, "percent_of_heat_capacity_that_carries_half_the_heat": 11}, "frequency_below_which_heat_is_carried_cm-1": {"50%": 286, "90%": 614}, "percent_of_heat_by_frequency_cm-1": {"0 to 100": 18, "100 to 200": 12, "200 to 300": 22, "300 to 400": 18, "400 to 500": 12, "500 to 600": 6, "600 to 700": 5, "700 to 800": 3, "over 800": 3}, "percent_of_heat_by_branch": {"1": 5, "2": 6, "3": 2, "4": 0, "5": 1, "6": 0, "7 to 144": 86}, "modes_that_carry_the_most_heat": [{"branch": 2, "at": "q = (0, 1/3, 0)", "equivalent_wavevectors": 2, "frequency_cm-1": 25, "speed_km_per_s": 2.9, "lifetime_ps": 6.9, "percent_of_heat": 2.2}, {"branch": 1, "at": "q = (0, 0, 1/9)", "equivalent_wavevectors": 2, "frequency_cm-1": 22, "speed_km_per_s": 2.8, "lifetime_ps": 6.2, "percent_of_heat": 1.4}, {"branch": 2, "at": "q = (0, 0, 1/9)", "equivalent_wavevectors": 2, "frequency_cm-1": 26, "speed_km_per_s": 3.0, "lifetime_ps": 4.3, "percent_of_heat": 1.1}, {"branch": 2, "at": "q = (1/3, 0, 0)", "equivalent_wavevectors": 2, "frequency_cm-1": 35, "speed_km_per_s": 2.4, "lifetime_ps": 3.3, "percent_of_heat": 1.0}, {"branch": 1, "at": "q = (0, 1/3, 0)", "equivalent_wavevectors": 2, "frequency_cm-1": 22, "speed_km_per_s": 2.3, "lifetime_ps": 4.3, "percent_of_heat": 0.9}, {"branch": 1, "at": "q = (1/3, 0, 0)", "equivalent_wavevectors": 2, "frequency_cm-1": 29, "speed_km_per_s": 2.5, "lifetime_ps": 2.5, "percent_of_heat": 0.8}, {"branch": 3, "at": "q = (0, 0, 1/9)", "equivalent_wavevectors": 2, "frequency_cm-1": 35, "speed_km_per_s": 3.5, "lifetime_ps": 2.0, "percent_of_heat": 0.7}, {"branch": 1, "at": "q = (1/3, 0, 1/9)", "equivalent_wavevectors": 4, "frequency_cm-1": 36, "speed_km_per_s": 2.3, "lifetime_ps": 1.7, "percent_of_heat": 0.7}], "heat_capacity_weighted_anharmonic_linewidth_percent_of_frequency": 6.5, "cubic_forces_at_classical_thermal_displacements_percent_of_harmonic": 21, "four_phonon_percent_of_heat_carrying_phonons_scattering": 19, "tunnelling_percent_of_conductivity": 55}, "structure": {"cell": {"a": 10.264, "b": 12.891, "c": 4.898}, "sites": [["Ba", "4c", 0.1664, 0.25, 0.2266], ["Al", "8d", 0.0922, 0.6319, 0.2937], ["Al", "8d", 0.1569, 0.0016, 0.7997], ["O", "4c", 0.3384, 0.25, 0.7082], ["O", "8d", 0.0693, 0.1162, 0.8024], ["O", "8d", 0.1097, 0.6134, 0.6454], ["O", "8d", 0.1899, 0.5312, 0.1453]], "relaxed_in": "r²SCAN", "starting_structure": "a calculated one from the Materials Project"}, "ground_state": {"method": "r²SCAN", "program": "dft", "energy_above_hull_meV_per_atom": 40, "magnetic_order": "none"}, "notes_on_the_results": {"notes": ["The conductivity would be 12% higher without four-phonon scattering, and unchanged in the relaxation-time approximation.", "Tunnelling isn't calculated again for the mean values without four-phonon scattering, with one isotope of each element and in grains, but is held at 0.95 W/(m K).", "By the fitted force constants, the lowest optical mode at Γ is 43 cm⁻¹, with 97% of its kinetic energy on Ba; and the lowest mode of the waves that double the cell, at q = (0, 1/2, 0), is 30 cm⁻¹, moving the atoms mostly along a, with 66% of its kinetic energy on Ba, 18% on O and 16% on Al. Under 40 cm⁻¹ the fit can be off by tens of cm⁻¹, and can hide a weak instability.", "At 600 K its phonons are strongly damped. Heat then also shifts their frequencies, which is left out, and can change the value by a third or more.", "A separate calculation of its harmonic spectrum, by frozen waves, found no imaginary mode at its own wavevectors.", "The remaining notes are on the crystal's structure and ground state.", "The crystal's relaxation began in space group Pmc2_1 with 48 atoms in the primitive cell, and ended within 0.03 Å of the higher symmetry of space group Pnma.", "Another structure of this formula, one built by analogy with a form of SrAl₄O₇, in space group C2/c, lies 24 meV per atom below the crystal."]}, "run_times": {"this_property": ["Drawing of randomly displaced supercells: 3 s on 4 vCPUs (AMD EPYC).", "r²SCAN single point, 40 runs: from 11 s (144 atoms, 2 k-points) to 49 s (240 atoms, 4 k-points) on 16 vCPUs (AMD EPYC), summing to 15 min.", "r²SCAN DFPT permittivity and Born charges with their ground state (48 atoms, 16 k-points, further k-points of its own for the field's response): 36 s on 16 vCPUs (AMD EPYC).", "phono3py and FourPhonon, phonon Boltzmann transport with three-phonon scattering and randomly sampled four-phonon processes, after a fit of force constants to given forces (48 atoms, 81 three-phonon q-points): 10 min on 16 vCPUs (AMD EPYC).", "Together these used 7.0 vCPU-hours."]}}